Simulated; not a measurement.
{"formula": "Ba2IrPtSn4", "space_group": "Amm2", "property": "relaxed structure and formation energy", "method": {"name": "r²SCAN", "program": "our DFT code", "known_error": "On alloys and other crystals with few anions or none in our tests, it missed measured formation enthalpies by 0.05 eV per atom and volumes by 1.5% on average. Its competing phases and elements may have used one too. Put on one zero, their energies agreed within 0.13 meV per atom in nine of ten, but about one magnetic run in fifty ended in another state."}, "notes": ["A learned potential took the relaxation's first steps, and DFT finished it. No distortion of lower symmetry was looked for, except any that an order of spins or orbitals brings, so the crystal may be unstable against one.", "The values with spin–orbit coupling rest on a further run, with no atom moved. All the others leave it out. In our tests on six compounds, our DFT code and VASP differed by 0.01 eV per atom on average in the coupling's effect on the formation energy.", "The hull is built from a list of measured and predicted phases of these elements, in the same method. Most of those were relaxed by a learned potential and then loosely by DFT, which in a few left the potential's cell as it was.", "In our tests the cohesive energies of 22 transition metals missed by 0.4 eV per atom on average, and a compound carries its elements' errors in proportion.", "The states at the Fermi level are averaged over about 0.1 eV.", "A label such as Ba1 counts that element's sites, in the structure's order.", "The formation energy is relative to bcc Ba, fcc Ir, fcc Pt and grey Sn.", "Our list of phases has no other structure of this formula, so none was compared.", "r²SCAN puts grey tin, the reference for Sn, about 0.1 eV per atom too far below white tin, the metal (against the real difference in Mehl et al., arXiv:2010.07168). So a metal's formation energy can be about 0.1 eV too high for each Sn atom, as our fit to measured intermetallics also finds, with a wide scatter. That changes its energy above the hull only where elemental Sn is a competing phase."], "structure": {"cell": {"a": 7.719, "b": 4.411, "c": 12.752}, "sites": [["Ba", "2a", 0, 0, 0], ["Ba", "2b", 0.5, 0, 0.1076], ["Ir", "2a", 0, 0, 0.2697], ["Pt", "2b", 0.5, 0, 0.8361], ["Sn", "4c", 0.1958, 0, 0.7195], ["Sn", "4c", 0.298, 0, 0.3877]], "relaxed_in": "r²SCAN", "before_relaxation": {"source": "a calculated one from the Open Quantum Materials Database", "space_group": "Amm2", "cell": {"a": 7.777, "b": 4.463, "c": 12.459}, "sites": [["Ba", "2a", 0, 0, 0], ["Ba", "2b", 0.5, 0, 0.1139], ["Ir", "2a", 0, 0, 0.2726], ["Pt", "2b", 0.5, 0, 0.8398], ["Sn", "4c", 0.1954, 0, 0.7192], ["Sn", "4c", 0.2987, 0, 0.3946]]}}, "values": {"formation_energy_eV_per_atom": -0.718, "energy_above_hull_meV_per_atom": 7, "cohesive_energy_eV_per_atom": 4.46, "band_gap_eV": 0.0, "states_at_fermi_level_per_eV_per_atom": 0.41, "unenhanced_sommerfeld_coefficient_mJ_per_K2_per_mol_of_atoms": 0.95, "density_g_per_cm3": 8.69, "volume_Å3_per_atom": 27.14, "magnetic_order": "none", "formation_energy_with_spin_orbit_eV_per_atom": -0.705, "band_gap_with_spin_orbit_eV": 0.0, "states_at_fermi_level_with_spin_orbit_per_eV_per_atom": 0.42, "dimensions_of_bonding": 3, "is_polar": true, "nearest_neighbours_Å": {"Ir–Sn": 2.75, "Pt–Sn": 2.78, "Ba–Ir": 3.44, "Ba–Pt": 3.46}, "neighbours": {"Ba1": "3 Ir (1 at 3.44 and 2 at 3.67 Å), 10 Sn (4 at 3.49, 4 at 3.87 and 2 at 3.88 Å) and 2 Ba at 4.10 Å", "Ba2": "3 Pt (1 at 3.46 and 2 at 3.65 Å), 10 Sn (4 at 3.52, 4 at 3.89 and 2 at 3.90 Å) and 2 Ba at 4.10 Å", "Ir": "6 Sn at 2.75 Å and 3 Ba (1 at 3.44 and 2 at 3.67 Å)", "Pt": "6 Sn at 2.78 Å and 3 Ba (1 at 3.46 and 2 at 3.65 Å)", "Sn1": "2 Ir at 2.75 Å, 1 Pt at 2.78 Å, 3 Sn (1 at 3.02 and 2 at 3.18 Å) and 5 Ba (2 at 3.52, 2 at 3.87 and 1 at 3.88 Å)", "Sn2": "1 Ir at 2.75 Å, 2 Pt at 2.78 Å, 3 Sn (1 at 3.12 and 2 at 3.18 Å) and 5 Ba (2 at 3.49, 2 at 3.89 and 1 at 3.90 Å)"}, "lowest_mixture_of_other_formulas": [{"formula": "BaIrSn3", "space_group": "I4mm", "share_of_atoms": 0.625, "formation_energy_eV_per_atom": -0.582, "structure_is_by_analogy": true}, {"formula": "BaPtSn", "space_group": "P2_13", "share_of_atoms": 0.375, "formation_energy_eV_per_atom": -0.963, "structure_is_by_analogy": true}], "energy_above_that_mixture_meV_per_atom": 7}, "notes_on_the_results": {"notes": ["No lower state came from starting with parallel or opposed spins."]}, "run_times": {"relaxation_and_ground_state": ["The learned potential PET-MAD, first guess at the structure, which DFT may not use (8 atoms): 15 s on 4 vCPUs (Intel Xeon).", "Our DFT code, r²SCAN single point, 6 runs (8 atoms): from 14 s (144 k-points, light settings) to 43 s (432 k-points) on 4 vCPUs (AMD EPYC), summing to 2.5 min.", "Our DFT code, r²SCAN single point, 4 runs (16 atoms, spin-polarised, light settings): from 21 s to 27 s (both of those: 72 k-points) on 16 vCPUs (AMD EPYC), summing to 98 s.", "Our DFT code, r²SCAN relaxation, 2 runs (8 atoms): 17 s (162 k-points, 5 steps) and 19 s (432 k-points, 4 steps) on 16 vCPUs (AMD EPYC).", "Our DFT code, r²SCAN single point with band energies (8 atoms, 225 k-points, bands at 208 k-points): 39 s on 16 vCPUs (AMD EPYC).", "Our DFT code, r²SCAN single point with density of states (8 atoms, 96 k-points, 768-point k-mesh for the density of states): 15 s on 16 vCPUs (AMD EPYC).", "Our DFT code, r²SCAN+SOC single point with density of states (8 atoms, 96 k-points, 768-point k-mesh for the density of states): 52 s on 16 vCPUs (AMD EPYC).", "Together these used 75 vCPU-minutes."]}}